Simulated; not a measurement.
{"formula": "Bi2O3", "space_group": "P4_2/nmc", "property": "effective masses", "method": {"name": "r²SCAN without spin–orbit coupling or phonons, as the bare bands' conductivity masses, averaged over each edge's carriers at 300 K", "program": "The DFT code and BoltzTraP2 26.3.1", "known_error": "In our tests against HSE06 with spin–orbit coupling, r²SCAN's mean masses were 8% off for the electrons of 12 semiconductors and 13% off for the holes of nine, which were mostly too light."}, "notes": ["A carrier's mass is the harmonic mean over directions.", "The distance to the next band is the least at one k-point, among the states within 0.1 eV of the edge.", "Spin–orbit coupling on its heavy atoms can change the masses markedly.", "Coordinates of k are in the reciprocal axes of the conventional cell.", "The remaining notes are on the crystal's structure and ground state.", "A measured crystal that otherwise matches it is reported with a distortion to a lower symmetry, which the calculated one lacks.", "The gap in r²SCAN is typically 20 to 30% too narrow, by our tests.", "With spin–orbit coupling a gap in r²SCAN is usually too narrow, so it needn't be nearer the real one than the gap without."], "values": {"electron_mass_mₑ": 0.33, "electron_masses_by_direction_mₑ": {"in the ab plane": 0.31, "along c": 0.38}, "electron_density_of_states_mass_mₑ": 0.32, "effective_density_of_conduction_states_at_300_K_per_cm3": 4.6e+18, "conduction_bottom_at": "Γ", "distance_to_the_next_conduction_band_eV": 0.38, "hole_mass_mₑ": 2.2, "hole_masses_by_direction_mₑ": {"in the ab plane": 2.0, "along c": 2.6}, "hole_density_of_states_mass_mₑ": 5.1, "effective_density_of_valence_states_at_300_K_per_cm3": 2.9e+20, "valence_top_at": "near k = (0.4, 0.4, 0)", "distance_to_the_next_valence_band_eV": 0.0}, "structure": {"origin_choice": 2, "cell": {"a": 7.762, "c": 5.665}, "sites": [["Bi", "8g", 0.25, 0.0047, 0.0062], ["O", "4d", 0.25, 0.25, 0.3517], ["O", "8f", 0.5499, 0.4501, 0.25]], "relaxed_in": "r²SCAN", "starting_structure": "a calculated one from the Open Quantum Materials Database"}, "ground_state": {"method": "r²SCAN", "program": "dft", "energy_above_hull_meV_per_atom": 13, "magnetic_order": "none"}, "notes_on_the_results": {"notes": ["The remaining notes are on the crystal's structure and ground state.", "The crystal lies 13 meV per atom above another structure of this formula, a measured one (COD 1526458) in space group P2_1/c."]}, "run_times": {"this_property": ["r²SCAN single point with band energies, 2 runs (20 atoms, 36 k-points): 10 s (bands at 1 k-point) and 22 s (bands at 27 k-points) on 4 vCPUs (AMD EPYC).", "r²SCAN single point with band energies, 5 runs (20 atoms, 36 k-points): from 18 s to 23 s (both of those: bands at 320 k-points) on 16 vCPUs (AMD EPYC), summing to 1.8 min.", "BoltzTraP2, band interpolation and Boltzmann transport (20 atoms, 8 bands, 500 irreducible k-points): 12 s on 4 vCPUs (AMD EPYC).", "Together these used 31 vCPU-minutes."]}}